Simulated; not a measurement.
{"formula": "CaCuSb", "space_group": "P6_3/mmc", "property": "electric field gradients and quadrupole couplings", "method": {"name": "r²SCAN", "program": "dft", "known_error": "In our tests on 74 crystals, 83 quadrupole couplings of various elements lay typically 10% from the measured ones, and within 25% four times in five, though small ones can be far off."}, "notes": ["The gradients are for atoms at rest. Vzz is the tensor's principal value of largest size. A coupling is the size of eQVzz/h, for the isotope's tabulated quadrupole moment Q (Stone, IAEA, INDC(NDS)-0833, 2021).", "Spin–orbit coupling is left out, which can move the gradients at and beside Sb. In our tests it moved some heavy elements' by next to nothing, and Bi's in Bi₂Se₃ by over half."], "caution": "Some of these results are doubtful; see the notes after them.", "structure": {"cell": {"a": 4.432, "c": 8.241}, "sites": [["Ca", "2a", 0, 0, 0], ["Cu", "2c", "1/3", "2/3", 0.25], ["Sb", "2d", "1/3", "2/3", 0.75]], "relaxed_in": "r²SCAN", "starting_structure": "a calculated one from the Open Quantum Materials Database"}, "values": {"sites": {"Ca": {"Vzz_1e21_V_per_m2": -0.15, "asymmetry": 0.0, "isotope": "43Ca", "quadrupole_coupling_size_MHz": 0.149, "highest_NQR_line_MHz": 0.032}, "Cu": {"Vzz_1e21_V_per_m2": 7.25, "asymmetry": 0.0, "Vzz_axis": "along c", "isotope": "63Cu", "quadrupole_coupling_size_MHz": 38.5, "highest_NQR_line_MHz": 19.3}, "Sb": {"Vzz_1e21_V_per_m2": -4.96, "asymmetry": 0.0, "isotope": "121Sb", "quadrupole_coupling_size_MHz": 65.1, "highest_NQR_line_MHz": 19.5}}}, "ground_state": {"method": "r²SCAN", "program": "dft", "energy_above_hull_meV_per_atom": 0, "magnetic_order": "none"}, "notes_on_the_results": {"notes": ["By Löwdin's projections, Cu's d orbitals hold 9.81 electrons, and dxy + dx²−y² − (dxz + dyz)/2 − dz² is −0.04, with z along the axis of Vzz. These counts move charge from anions to cations, so they compare only between sites with like neighbours, and to about 0.03 electron. A positive imbalance makes Vzz more positive, but uneven p orbitals, which aren't counted, often outweigh it.", "At Ca and Sb, a coarser mesh of k-points may change the gradient by up to a quarter, or by 0.04 × 10²¹ V/m² where it is small.", "The remaining notes are on the crystal's structure and ground state.", "The crystal's relaxation began in space group Pnma with 12 atoms in the primitive cell, and ended within 0.03 Å of the higher symmetry of space group P6_3/mmc.", "The ground state's bands, in r²SCAN, touch or overlap only slightly, and that functional can close a real gap.", "Spin–orbit coupling takes the ground state's density of states at the Fermi level from 0.02 to 0.06 per eV per atom."]}, "run_times": {"this_property": ["r²SCAN single point with electric field gradients (6 atoms, 3,610 k-points): 10 s on 16 vCPUs (Intel Xeon).", "r²SCAN single point with electric field gradients (6 atoms, 1,568 k-points): 20 s on 4 vCPUs (Intel Xeon).", "r²SCAN single point (6 atoms, 726 k-points): 21 s on 4 vCPUs (Intel Xeon).", "Together these used 5.4 vCPU-minutes."]}}